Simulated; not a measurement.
{"reaction": "Mo(NMe2)6 + NH3 → Mo(NH2)(NMe2)5 + HNMe2", "what": "Exchange of NMe2 in hexakis(dimethylamido)molybdenum with NH3, in the gas", "ligands": {"NMe2": "dimethylamido", "NH2": "amido"}, "about": "Each species is calculated as one uncharged molecule in vacuum, in its lowest form found, whatever its form in a real solid, liquid or vapour. Molecules are chosen to fill series, and some have never been made.", "series": ["Exchange of X in MoX6 with NH3, in the gas"], "method": {"program": "The DFT code, in Gaussian basis sets, with all electrons and scalar relativity (X2C).", "structures": "Shapes, conformers and spins were searched with the learned potential OrbMol-v2. The lowest few of each spin were then relaxed in PBE0-D3(BJ), which also gave the harmonic vibrations. That used x2c-TZVPPall on C and H, and the energies' basis on other atoms.", "energies": "Single points on those structures, each with a search for lower electronic states, in x2c-TZVPPall (quadruple zeta from K on) with added diffuse functions, and with no counterpoise correction. Open shells are unrestricted, and so is a singlet where that lowers it. Each species has the spin that is lowest in ωB97M-V, which is the main method. ωB97M(2) is a double hybrid.", "thermal_terms": "An ideal gas at 1 bar, of rigid rotors with PBE0-D3(BJ)'s unscaled harmonic vibrations. The entropy of modes under about 100 cm⁻¹ is damped by Grimme's formula. Only one conformer counts, so entropies and free energies of floppy molecules are rough. All the methods share these terms, and the spin–orbit shift.", "charges_and_bond_orders": "Intrinsic charges and spin populations come from the DFT code's own form of intrinsic atomic orbitals, and bond orders are Wiberg–Mayer indices in similar orbitals.", "spin_orbit_coupling": "Its shift is that of self-consistent two-component PBE0, in a triple-zeta basis with spin–orbit core potentials on heavy atoms. A light degenerate radical has its first-order lowering instead, and a free F, Cl or Br atom has its hydride's shift plus that lowering (an atom's from the DFT code's built-in PBE atom)."}, "check_against_measurements": "This reaction counts as unchecked, as the check had too few cases like it. On 30 measured exchange enthalpies (nearly all the mean, per ligand, of replacing all of a centre's halides, methyls or hydrides with HF or water), ωB97M-V is off by a mean of 5 kJ/mol (11%), and passes the marks that were set beforehand.", "check_of_the_search": "Of 139 random reactions that were searched again, with 2.5 times the effort and other random starts, 0 of 263 species and 2 of 32 saddles came out over 4 kJ/mol lower. The largest fall in a barrier was 41 kJ/mol (13%). The reaction enthalpies moved by a mean of 0.1 kJ/mol (0.04%). That leaves out 1 whose repeat hadn't ended.", "products_less_reactants": {"enthalpy_at_298_K_kJ_per_mol": {"ωB97M-V": 16.2, "PBE0-D3(BJ)": 16.5, "r²SCAN-D4": 18.5, "ωB97M(2)": 27.4}, "agreement": "The 4 values agree on its sign. They span 11 kJ/mol, or 69% of ωB97M-V's.", "its_parts_kJ_per_mol": {"ωB97M-V electronic energy": 15.3, "spin–orbit shift": 0.0, "PBE0-D3(BJ) zero-point energy": 3.6, "heating to 298 K": -2.6}, "PBE0-D3(BJ)_entropy_at_298_K_J_per_mol_K": 53, "ωB97M-V_Gibbs_energy_at_1_bar_kJ_per_mol": {"298 K": 1, "500 K": -9, "700 K": -19}, "D3(BJ)_dispersion's_part_of_PBE0's_value_kJ_per_mol": 19.9}, "barrier": {"path": "One step, in the reactant's spin, in which one molecule of the co-reactant binds to the centre, and passes a hydrogen to the leaving ligand's donor atom. No other mechanism was searched, and one may be faster. Any complex of the two reactants isn't calculated here. Where a Lewis acid meets a base such as NH3 or H2O, the barrier from their complex can be higher by 100 kJ/mol or more.", "search": "It's the lowest found in 48 tries with the learned potential OrbMol-v2, refined in PBE0-D3(BJ). Only the potential's own saddle, which lies close by, was followed downhill to both sides.", "check_against_measurements": "This kind of step is unchecked, as the check had no such case. A check on 9 measured activation energies (of β-hydride elimination from alkyls of B, Al and Ga, and of the decay of SiH4, Si2H6 and GeH4) missed its marks, as only 5 gave a saddle in PBE0. With ωB97M-V added for such saddles, 9 of the same cases give one, and ωB97M-V is off by a mean of 10 kJ/mol (6.3%), and most on Si2H6, whose saddle lies under its products. Its changes between like molecules are 83% off, and too few are clear for a verdict.", "from_the_separate_reactants_to_the_saddle_without_tunnelling": {"enthalpy_at_298_K_kJ_per_mol": {"ωB97M-V": 253.5, "PBE0-D3(BJ)": 257.8, "r²SCAN-D4": 245.5, "ωB97M(2)": 263.0}, "agreement": "The 4 values agree on its sign. They span 18 kJ/mol, or 7% of ωB97M-V's.", "its_parts_kJ_per_mol": {"ωB97M-V electronic energy": 256.9, "spin–orbit shift": 0.0, "PBE0-D3(BJ) zero-point energy": 5.8, "heating to 298 K": -9.1}, "PBE0-D3(BJ)_entropy_at_298_K_J_per_mol_K": -172, "ωB97M-V_Gibbs_energy_at_1_bar_kJ_per_mol": {"298 K": 305, "500 K": 338, "700 K": 371}, "D3(BJ)_dispersion's_part_of_PBE0's_value_kJ_per_mol": -22.7}, "saddle_in_PBE0-D3(BJ)": {"imaginary_wavenumber_cm⁻¹": 1110, "breaking": [{"bond": "N–H", "length_Å": 1.205, "order": 0.5}, {"bond": "Mo–N", "length_Å": 2.383, "order": 0.36}], "forming": [{"bond": "N–H", "length_Å": 1.325, "order": 0.36}, {"bond": "Mo–N", "length_Å": 2.277, "order": 0.49}], "moving_hydrogen's_intrinsic_charge_e": 0.29, "centre's_intrinsic_charge_e": 1.51, "atoms_Å": "Mo 0.000 0.000 0.000; C -1.964 -2.248 0.792; N -0.913 -1.763 -0.071; C -0.793 -2.686 -1.175; H -1.607 -3.080 1.414; H -2.797 -2.636 0.194; H -2.344 -1.470 1.441; H 0.139 -2.543 -1.705; H -1.626 -2.567 -1.883; H -0.833 -3.720 -0.809; C -2.860 0.256 -1.085; N -1.799 0.888 -0.340; C -2.170 2.248 -0.049; H -3.716 0.043 -0.428; H -2.534 -0.674 -1.540; H -3.236 0.905 -1.886; H -1.645 2.640 0.813; H -1.992 2.936 -0.890; H -3.246 2.301 0.168; C 0.749 -0.601 -3.093; N 0.073 0.185 -2.083; C -0.668 1.172 -2.838; H 1.528 -0.014 -3.602; H 1.227 -1.480 -2.681; H 0.035 -0.905 -3.872; H -0.012 1.677 -3.559; H -1.104 1.933 -2.207; H -1.465 0.701 -3.430; C -1.891 0.539 2.521; N -0.697 -0.014 1.938; C -0.053 -0.838 2.937; H -2.581 0.887 1.763; H -1.653 1.380 3.190; H -2.414 -0.203 3.142; H 0.801 -1.375 2.535; H -0.761 -1.579 3.333; H 0.288 -0.249 3.805; C 2.840 -0.571 -1.122; N 1.648 -1.151 -0.562; C 1.992 -2.333 0.170; H 3.629 -0.419 -0.365; H 2.637 0.395 -1.579; H 3.286 -1.222 -1.889; H 2.650 -2.124 1.037; H 1.107 -2.837 0.555; H 2.545 -3.043 -0.463; C 1.248 2.926 -1.232; N 0.826 2.235 -0.041; C 0.605 3.200 1.017; H 1.545 2.218 -2.003; H 0.462 3.569 -1.656; H 2.107 3.580 -1.020; H -0.122 3.974 0.739; H 0.239 2.707 1.920; H 1.536 3.728 1.278; N 1.777 0.502 1.332; H 1.684 1.454 0.599; H 1.567 0.760 2.284; H 2.589 -0.094 1.312"}}, "rates": {"method": "Transition-state theory for this one path, with no tunnelling or recrossing, for a free precursor molecule in 100 Pa of the co-reactant. It's capped where the step or its reverse would outrun the collisions of hard spheres 5 Å across. Where the two bind by over about 90 kJ/mol, most of the precursor can be held as their complex, and reacts more slowly than this. It's the forward rate alone, in the high-pressure limit, so a small molecule at a reactor's pressure can be far slower, and a surface far faster. The rates aren't checked against measurements, and an error of 10 kJ/mol changes one 8-fold at 300 °C. The methods share their entropies, whose error can be tenfold too, and isn't in the spread.", "200 °C": {"log10_of_the_rate_per_s": {"ωB97M-V": -26.9, "PBE0-D3(BJ)": -27.3, "r²SCAN-D4": -26.0, "ωB97M(2)": -27.9}, "spread_across_methods_in_powers_of_ten": 1.9, "in_ωB97M-V": {"set_by": "the saddle", "ΔH_kJ_per_mol": 253, "log10_of_the_prefactor_of_exp(−ΔH/RT)_per_s": 1.1}}, "300 °C": {"log10_of_the_rate_per_s": {"ωB97M-V": -21.9, "PBE0-D3(BJ)": -22.2, "r²SCAN-D4": -21.1, "ωB97M(2)": -22.7}, "spread_across_methods_in_powers_of_ten": 1.6, "in_ωB97M-V": {"set_by": "the saddle", "ΔH_kJ_per_mol": 254, "log10_of_the_prefactor_of_exp(−ΔH/RT)_per_s": 1.2}}, "400 °C": {"log10_of_the_rate_per_s": {"ωB97M-V": -18.3, "PBE0-D3(BJ)": -18.6, "r²SCAN-D4": -17.7, "ωB97M(2)": -19.0}, "spread_across_methods_in_powers_of_ten": 1.4, "in_ωB97M-V": {"set_by": "the saddle", "ΔH_kJ_per_mol": 254, "log10_of_the_prefactor_of_exp(−ΔH/RT)_per_s": 1.4}}}, "species": [{"species": "Mo(NMe2)6", "name": "hexakis(dimethylamido)molybdenum", "formula": "C12H36MoN6", "spin": "singlet", "starts_relaxed": {"by the learned potential": 48, "by DFT, until clearly higher": 1}, "in_PBE0-D3(BJ)": {"bonds_to_the_centre": [{"ligand": "NMe2", "count": 6, "distances_Å": {"Mo–N": 2.02}, "bond_order": 0.85, "relaxed_force_constant_N_per_m": 261, "ligand's_intrinsic_charge_e": -0.25}], "angles_degrees": {"N–Mo–N": [90, 180]}, "centre's_charge_e": {"intrinsic": 1.5, "Bader": 2.44}, "dipole_moment_D": 0.0, "highest_filled_level_eV": -5.58, "orbital_gap_eV": 3.99, "zero_point_energy_kJ_per_mol": 1297.7, "entropy_at_298_K_J_per_mol_K": 705, "strongest_harmonic_infrared_bands_[cm⁻¹,km/mol]": [[548, 362], [989, 931], [1248, 194], [2967, 1962], [2995, 505]], "atoms_Å": "Mo 0.000 0.000 0.000; C -1.399 -2.573 1.012; N -0.885 -1.813 -0.103; C -1.116 -2.580 -1.304; H -0.907 -3.554 1.083; H -2.473 -2.778 0.890; H -1.252 -2.044 1.947; H -0.747 -2.058 -2.179; H -2.188 -2.785 -1.443; H -0.622 -3.562 -1.247; C -3.068 0.218 -0.375; N -1.800 0.891 -0.222; C -2.046 2.313 -0.255; H -3.767 0.504 0.426; H -2.945 -0.859 -0.359; H -3.555 0.502 -1.320; H -2.739 2.613 0.546; H -1.124 2.872 -0.143; H -2.524 2.610 -1.200; C 1.386 -0.522 -2.722; N 0.244 -0.006 -2.006; C -0.693 0.505 -2.978; H 1.858 0.263 -3.333; H 2.128 -0.923 -2.040; H 1.088 -1.316 -3.423; H -0.235 1.296 -3.591; H -1.576 0.909 -2.496; H -1.005 -0.283 -3.680; C -1.385 0.523 2.722; N -0.244 0.006 2.005; C 0.693 -0.506 2.977; H -2.128 0.923 2.039; H -1.087 1.318 3.421; H -1.857 -0.261 3.333; H 1.576 -0.909 2.495; H 0.235 -1.297 3.590; H 1.005 0.282 3.680; C 3.068 -0.219 0.373; N 1.800 -0.891 0.221; C 2.046 -2.313 0.256; H 3.554 -0.500 1.319; H 2.945 0.858 0.354; H 3.767 -0.507 -0.427; H 2.527 -2.609 1.201; H 1.124 -2.873 0.146; H 2.737 -2.615 -0.546; C 1.397 2.573 -1.012; N 0.885 1.813 0.103; C 1.118 2.580 1.304; H 1.249 2.044 -1.947; H 0.904 3.555 -1.082; H 2.472 2.779 -0.891; H 0.623 3.561 1.250; H 0.752 2.056 2.181; H 2.190 2.786 1.441"}}, {"species": "NH3", "name": "ammonia", "formula": "H3N", "smiles": "N", "spin": "singlet"}, {"species": "Mo(NH2)(NMe2)5", "name": "amidopentakis(dimethylamido)molybdenum", "formula": "C10H32MoN6", "spin": "singlet", "starts_relaxed": {"by the learned potential": 48, "by DFT, until clearly higher": 1}, "in_PBE0-D3(BJ)": {"bonds_to_the_centre": [{"ligand": "NH2", "count": 1, "distances_Å": {"Mo–N": 1.996}, "bond_order": 0.88, "relaxed_force_constant_N_per_m": 284, "ligand's_intrinsic_charge_e": -0.3}, {"ligand": "NMe2", "count": 4, "distances_Å": {"Mo–N": 2.021}, "bond_order": 0.85, "relaxed_force_constant_N_per_m": 253, "ligand's_intrinsic_charge_e": -0.25}, {"ligand": "NMe2", "count": 1, "distances_Å": {"Mo–N": 2.0}, "bond_order": 0.88, "relaxed_force_constant_N_per_m": 277, "ligand's_intrinsic_charge_e": -0.24}], "angles_degrees": {"N–Mo–N": [85, 89, 90, 91, 95, 170, 179, 180]}, "centre's_charge_e": {"intrinsic": 1.52, "Bader": 2.46}, "dipole_moment_D": 0.18, "highest_filled_level_eV": -5.48, "orbital_gap_eV": 3.91, "zero_point_energy_kJ_per_mol": 1148.8, "entropy_at_298_K_J_per_mol_K": 678, "strongest_harmonic_infrared_bands_[cm⁻¹,km/mol]": [[991, 614], [2958, 468], [2968, 713], [2974, 260], [3014, 279]], "atoms_Å": "Mo 0.000 0.000 0.000; N -1.456 -0.735 -1.151; H -2.435 -0.499 -1.071; H -1.324 -1.399 -1.902; C 1.225 2.606 -1.148; N 0.278 1.528 -1.293; C -0.438 1.738 -2.531; H 1.923 2.637 -1.998; H 0.715 3.581 -1.136; H 1.799 2.505 -0.233; H 0.252 1.754 -3.387; H -1.174 0.956 -2.686; H -0.949 2.713 -2.530; C 2.860 0.409 1.035; N 1.459 0.737 1.153; C 1.273 1.678 2.232; H 3.248 -0.018 1.971; H 3.013 -0.307 0.231; H 3.461 1.307 0.833; H 1.856 2.595 2.064; H 0.222 1.940 2.326; H 1.624 1.260 3.187; C -2.349 0.493 1.926; N -1.479 1.036 0.910; C -2.088 2.227 0.371; H -1.854 -0.297 2.481; H -2.657 1.278 2.629; H -3.275 0.080 1.495; H -1.394 2.764 -0.268; H -2.989 1.996 -0.220; H -2.412 2.895 1.180; C 0.513 -1.729 2.522; N -0.248 -1.514 1.315; C -1.223 -2.577 1.217; H 1.264 -0.959 2.655; H -0.142 -1.738 3.406; H 1.014 -2.708 2.503; H -1.891 -2.580 2.091; H -1.821 -2.467 0.318; H -0.732 -3.561 1.202; C 1.735 -0.803 -2.411; N 1.228 -1.163 -1.109; C 1.375 -2.587 -0.935; H 1.809 0.275 -2.516; H 2.729 -1.242 -2.572; H 1.092 -1.182 -3.222; H 2.394 -2.905 -1.195; H 1.168 -2.878 0.090; H 0.696 -3.153 -1.594"}}, {"species": "HNMe2", "name": "dimethylamine", "formula": "C2H7N", "smiles": "CNC", "spin": "singlet"}], "run_times": ["search over shapes, conformers and spins, with the learned potential OrbMol-v2, 4 runs (4 to 55 atoms): 11 to 996 s each on 4 vCPUs (AMD EPYC).", "PBE0-D3(BJ) relaxations and vibrations, in the DFT code, 2 runs (49 to 55 atoms): 730 to 1,034 s each on 32 vCPUs (AMD EPYC).", "single points in four functionals, with PBE0's charges and bond orders, in the DFT code, 3 runs (49 to 59 atoms): 316 to 867 s each on 32 vCPUs (AMD EPYC).", "PBE0-D3(BJ) relaxations and vibrations, in the DFT code, 2 runs (4 to 10 atoms): 7 to 17 s each on 4 vCPUs (AMD EPYC).", "single points in four functionals, with PBE0's charges and bond orders, in the DFT code, 2 runs (4 to 10 atoms): 15 to 28 s each on 4 vCPUs (AMD EPYC).", "PBE0 single points without and with spin–orbit coupling, in the DFT code, 3 runs (49 to 59 atoms): 71 to 180 s each on 16 vCPUs (AMD EPYC).", "PBE0 single points without and with spin–orbit coupling, in the DFT code, 2 runs (4 to 10 atoms): 3 to 4 s each on 4 vCPUs (AMD EPYC).", "search for the saddle point, with the learned potential OrbMol-v2 (59 atoms): 9,841 s on 4 vCPUs (AMD EPYC).", "PBE0-D3(BJ) saddle search and vibrations, in the DFT code (59 atoms): 871 s on 32 vCPUs (AMD EPYC)."]}